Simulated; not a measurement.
{"fragment": "H", "formula": "H", "covered_by": "F*, 12 in the cell, or 11.6 a nm²", "face": "Ir(111)", "about": "Part of a network of reactions for the thermal atomic layer deposition of Ir on itself. The slab was cut from the crystal at rev-vdW-DF2's lattice (a = 3.859 Å), and is 11.1 Å thick, with its lowest 67% of atoms held. In rev-vdW-DF2's tests of this slab with Cl, CO and an adatom, a finer k-mesh than the energies' moved an energy of adsorption by up to 0.02 eV (1.0%), a wider cell (where the site was the same) by 0.05 eV (2.3%), and more held layers by 0.06 eV (2.9%), where the percentages are of those energies' mean size.", "method": "Plane-wave PAW DFT in our DFT code. rev-vdW-DF2 made the structures and vibrations, from starts that learned potentials proposed, and r²SCAN+rVV10, optB88-vdW and RPBE are single points on those structures. optB88-vdW is close kin to rev-vdW-DF2, so their agreement shows little. RPBE has no dispersion, so it binds large fragments too weakly, to the slab and to each other. A star marks what is adsorbed. Energies are electronic, with no zero-point energy unless they say so. PET-MAD ran with D3 dispersion. The slab is Ir96, with its lowest 64 atoms held, in a cell of 1.03 nm² by 27.5 Å, with a dipole correction. Its k-mesh is 2×2 shifted for structures and 3×3 shifted for energies, which are extrapolated from a Gaussian smearing of 0.2 eV. Each energy had a search for lower electronic states. rev-vdW-DF2's also tested for a magnet, and the other methods have spin only where it found one. In a bond or a structure the slab's atoms are marked (s) and the layer's (l), and z is from the slab's highest atom under the layer alone. Atoms count as bonded within 1.22 times the sum of their covalent radii plus 0.1 Å, and hollows of different stacking aren't told apart. Wavenumbers are with the slab held still, so by the reduced mass the stretch of a bond to one of its atoms is too low, by up to about half where that atom is much the lighter. The layer is held still too, so the stretch of a heavy atom's bond to one of its light atoms can be several times too low. The layer's copies are spectators, and whatever the equation names is added to them. Every structure has that same count, which stay whole on the slab but are arranged anew, and its energy is taken against the layer alone, as its own search arranged it, which needn't be the lowest way. What is added can squeeze the spectators into the rest of a small cell, which can cost more than on a wide face at this coverage. Only a metal atom that is added, bare or in a complex, may bond to spectators, and not if one of its ligands is their like. Any other bond to one counts as another species, and so as another step. Whether such a layer would form, or last at a process's temperature, isn't tested here.", "the_layer_alone_in_rev-vdW-DF2": {"copies_by_their_bonds": {"F to 1 Ir": 12}}, "known_errors": ["Against 9 binding energies of H, O and small molecules on Ru, Rh and Ir, derived from measurements, the mean absolute error was 0.33 eV (29% of the mean size) in rev-vdW-DF2, 0.49 (43%) in r²SCAN+rVV10, 0.33 (29%) in optB88-vdW and 0.29 (25%) in RPBE. In rev-vdW-DF2, all of them were too strong. RPBE's error is mostly that of NH₃ and two alkanes, which it binds too weakly or not at all. In rev-vdW-DF2, 7 differences between them of over 0.2 eV (0.61 on average) were 25% off, and 100% had the right sign. So rev-vdW-DF2 missed our pass mark (0.2 eV and 25%, with differences under 50% off and 85% right in sign). Trends between faces are barely tested. No measured case had a halogen, a precursor or a large ligand, or was on Mo or a compound.", "That check is of clean faces. Among spectators only two values were checked, water's binding among O on Ru and CO's barrier to burning among O on Rh (with 0.44 of a layer, against the measured 0.5), and the mean absolute error was 0.18 eV (20% of the mean size) in rev-vdW-DF2, 0.33 (37%) in r²SCAN+rVV10, 0.18 (21%) in optB88-vdW and 0.27 (30%) in RPBE. These are too few for a pass.", "A lower arrangement may exist. A fragment that is no step's reactant has seldom had such a start.", "Of 161 random states and tops on covered faces, a search twice as long from another seed found one lower by over 0.1 eV for 29 (18%), by 1.12 eV at most, and only a higher one for 25. It found one for 1 of the 2 that had none.", "In 14 random cases with no spin in the narrower cells, VASP's r²SCAN+rVV10 gave the saddles' heights over their two ends within 0.008 eV of this program's on average (1.0% of their mean size), and 0.04 eV at worst."], "search": "The learned potential PET-MAD relaxed 72 starts, and then 32 changes to the lowest. Some were set aside, as it bonded to a spectator (6 starts). Another learned potential relaxed the lowest again. DFT relaxed 5 of the proposed structures.", "reaction": "0.5 H2(g) → H*", "its_energy_eV": {"covered": {"rev-vdW-DF2": -0.46, "r²SCAN+rVV10": -0.55, "optB88-vdW": -0.43, "RPBE": -0.28, "range": "0.27 eV, 63% of their mean size (0.12 eV without RPBE)", "signs": "agree"}, "clean": {"rev-vdW-DF2": -0.5, "r²SCAN+rVV10": -0.62, "optB88-vdW": -0.47, "RPBE": -0.37}}, "rise_from_the_clean_face_eV": {"rev-vdW-DF2": 0.04, "r²SCAN+rVV10": 0.07, "optB88-vdW": 0.04, "RPBE": 0.1, "range": "0.06 eV, of values near zero (0.03 eV without RPBE)", "signs": "agree"}, "in_rev-vdW-DF2": {"bonded": "H to 1 Ir", "bonded_on_the_clean_face": "H to 1 Ir", "bonds_to_the_slab_Å": {"H1–Ir(s)": [1.6]}, "bader_charge_e": 0.03, "work_function_eV": {"the_layer_alone": 8.29, "with_it": 8.26}, "wavenumbers_cm-1": "452 492 2140", "to_the_nearest_spectators_Å": ["H1–F(l) 2.72", "H1–F(l) 2.72", "H1–F(l) 2.78"], "structure_Å": "H1 0.00 0.00 1.57; Ir(s) 0.01 -0.01 -0.04; F(l) 1.35 2.34 1.90; F(l) -1.34 -2.34 1.90; F(l) -1.39 2.38 1.90"}, "run_times": ["a search for a fragment's layers with the learned potential PET-MAD (118 atoms): 2,085 s on 16 vCPUs (AMD EPYC).", "anneals by molecular dynamics, and relaxations with a learned potential, and not DFT (108 atoms): 127 s on one shared H100.", "relaxations with a learned potential, and not DFT, 2 runs (108 to 109 atoms): 1 s each on one shared H100.", "rev-vdW-DF2 relaxation of a slab in our DFT code, 9 runs (108 to 109 atoms): 71 to 377 s each on 16 vCPUs (AMD EPYC, Intel Xeon).", "rev-vdW-DF2 single point on a slab in our DFT code, with a search for lower electronic states, 3 runs (108 to 109 atoms): 63 to 1,497 s each on 16 vCPUs (AMD EPYC, Intel Xeon).", "a search for a fragment's poses with the learned potential PET-MAD (97 atoms): 74 s on 16 vCPUs (Intel Xeon).", "a search for a fragment's poses among spectators with the learned potential PET-MAD (109 atoms): 191 s on 16 vCPUs (AMD EPYC).", "r²SCAN+rVV10 single point on a slab in our DFT code, with a search for lower electronic states, 2 runs (108 to 109 atoms): 228 to 305 s each on 16 vCPUs (AMD EPYC).", "optB88-vdW single point on a slab in our DFT code, with a search for lower electronic states, 2 runs (108 to 109 atoms): 67 to 87 s each on 16 vCPUs (AMD EPYC).", "RPBE single point on a slab in our DFT code, with a search for lower electronic states, 2 runs (108 to 109 atoms): 52 to 226 s each on 16 vCPUs (AMD EPYC, Intel Xeon).", "rev-vdW-DF2 force constants of an adsorbate by finite differences in our DFT code (109 atoms): 139 s on 16 vCPUs (AMD EPYC)."]}